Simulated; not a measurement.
{"property": "capture of carriers at a defect's level", "host": "α-Al₂O₃", "formula": "Al2O3", "space_group": "R-3c", "defect": "Y on a site of Al next to a vacancy of Al", "symbol": "Y_Al–v_Al", "level": "(0/-1)", "series": ["Capture at the levels of Y_Al–v_Al in α-Al₂O₃", "Capture at the (0/-1) level of Y_Al in α-Al₂O₃, alone and with a neighbouring defect", "Capture at the (0/-1) level of v_Al in α-Al₂O₃, alone and with a neighbouring defect"], "method": "Every value is calculated by DFT, and not measured, in our plane-wave PAW DFT code. Each is under its method's name: the screened hybrid HSE06; DD-r²SCAN, which is r²SCAN with a share of 1/ε∞ = 0.322 of unscreened exact exchange; the middle-range hybrid HISS; or plain r²SCAN, whose gap is too narrow. The cell has 190 sites, on r²SCAN's lattice, with one mean-value k-point and smooth cutoffs centred on 510 eV (HSE06 and HISS) and 540 eV (DD-r²SCAN and r²SCAN). Each charge's start came from a search of many sites, shapes and spins in r²SCAN and HSE06, on an earlier build. HSE06 relaxed those starts. To find two states that a downhill path joins, one charge's structure is then given the other charge and relaxed. Each method relaxed both states at those spins, and followed each along the line through the minima, with closed shells kept unpolarised. Lower electronic states were searched for at both minima's structures, and not at the other points. The points take a looser SCF tolerance than the default, which moved a test's energy by under 0.2 meV. Where the carrier leaves its orbital on the defect, the difference of the two curves is extended as a straight line. Levels have Kumagai and Oba's correction (Phys. Rev. B 89, 195205), and count from that method's own band edges. The ions beyond the cell are added, as a second vibration that a point charge displaces, to the relaxation energies, Huang–Rhys factors, light, barriers and cross-sections. Cross-sections follow Alkauskas, Yan and Van de Walle (Phys. Rev. B 90, 075202), on each method's anharmonic curves. All take HSE06's electron–phonon coupling with the bands within 26 meV of the edge, uncorrected for the cell's charge, and a point charge's Sommerfeld factor at HSE06's harmonic mean mass. That analysis is by our own code. There is no spin–orbit coupling, dispersion term, vibrational entropy or narrowing of the gap by vibrations.", "lab_check": {"result": "This kind missed most of the marks that were set before it was compared with measurements. Only its levels passed. The figures are HSE06's, mostly for Si, Ge and GaN, and no gate oxide or silicon nitride was checked.", "levels": "Passed in HSE06 and DD-r²SCAN, and missed in the other two. 55 of 57 were found, and missed by 0.13 eV on average (10% of the gap), and by up to 0.67. DD-r²SCAN's missed by 0.13, HISS's by 0.18 and r²SCAN's by 0.28. Differences within a host missed by 0.14 eV, which is 90% of their mean size, though those over 0.2 eV had the right sign in 93% of pairs. The only three in oxides (Ga₂O₃ and ZnO) were all about 0.4 eV too shallow (34 to 71% of their depth). HSE06's gaps of GaN and AlN are 8% too narrow, and the other hybrids' 5 to 16% too wide. Oxides' gaps may be further off.", "relaxation_energies": "Missed. 20 were too large by 0.17 eV on average (53% of the measured mean), as an offset and not a factor, and the other hybrids' were larger still. In GaN about 0.07 eV of that comes from how the measured ones are defined. Changes within a host were good to 28%, and those over 0.1 eV had the right sign in 96% of pairs. Ten phonon energies were 37% too low, largely as they leave out the ions beyond the cell.", "light": "Missed. All 16 energies were too low, by 0.45 eV on average (17%; DD-r²SCAN's missed by 12% and HISS's by 11%) and by up to 1.3 in ZnO, though changes over 0.2 eV within a host all had the right sign. Ten widths in GaN were within 11% on average, but their order was unreliable.", "cross_sections": "Missed badly. 30 of 44 got a value. The 16 that release under three times their relaxation energy were off by a median factor of 10, and by up to 10⁵. The other 14 were off by a median factor of about 6,000, and by up to 10¹⁰ or more, nearly all too low, as were all 7 at attractive centres.", "barriers": "Missed. The cross-sections' own had a value for only 11, which missed by 0.02 eV on average, or as much as their size. Of the 16 classical barriers on the curves, 8 were under 0.1 eV, and the rest were 0.12 to 2.3 eV. So a high barrier or a small cross-section here doesn't show that the real capture is slow."}, "known_error": "A random sample, of 69 levels of 25 defects, was repeated in HSE06 in a cell about twice as large, at one k-point. In gaps over 2 eV the levels moved by 0.3% of the gap on average, the relaxation energies by 1.5% of their mean and the barriers by 5% of theirs. In narrower gaps those were 1.3%, 7% and 27%, the last mostly in a few cases. Cross-sections typically moved under twofold, but at worst by over 10⁵ (in Ge). By the later, fuller set of those repeats, about one in nine distances between the minima, and one in seven Huang–Rhys factors, moved by 10% or more. Searching 26 crossings in all coordinates changed their barriers by about 20% of their mean, and lowered 5 by over 0.1 eV. In a small cell, VASP's HSE06 repeated 172 sums of the two relaxation energies to 0.3% of their mean in the wider gaps, and to 0.5% in the narrower. In one more it ended in another electronic state, and was 55% higher. A barrier that rests on an extended curve is rough. Searching 61 defects again, with three times the random moves, found a lower state at 7 of their 183 stable charges (4%).", "definitions": "Q is the mass-weighted distance along the straight line from the higher charge's minimum (x = 0) to the lower's (x = 1). A charge's relaxation energy is its energy at the other's structure above its own minimum. Its phonon energy is from the cell's curvature along Q about that minimum, and its Huang–Rhys factor counts the phonons in its relaxation. A barrier on the curves is the least classical energy at which the two states meet, with the carrier at its band's edge. Tunnelling or a crossing off the line can make a real activation energy far lower, and a repulsive centre's field adds to it. Marcus's is (released − λ)²/4λ, for the mean relaxation energy λ, where the two are within twofold. A capture is inverted if it releases more than the final charge's relaxation energy. Light's energies are vertical ones, between the level and that band's edge. They're given where they lie in the gap and both charges keep the carrier on the defect, and don't show that it glows. A width is at half height, for a Gaussian. It takes one vibration along the line for all those in the cell, and so is narrower than they would give wherever soft and stiff ones both take part. A cross-section is for direct capture by many phonons alone, into one final structure, and is the coefficient over √(3kT/m), with the density-of-states mass. It leaves out capture through excited or hydrogen-like states, other vibrations, Auger capture and light, so a real one can be far larger. The carrier is taken to be in its band, though many oxides trap holes by themselves. A host's atom between the sites, with an empty site beside it, has sometimes just swung aside by about 1 Å, with its bonds whole. A small v is a vacancy.", "notes_with_values_in_HSE06_unless_they_name_another_method": ["Some of these results are doubtful; see the notes after them."], "band_gap_eV": {"HSE06": 8.11, "DD-r²SCAN": 10.15, "HISS": 9.45, "r²SCAN": 7.15}, "level_above_valence_band_eV": {"HSE06": 1.36, "DD-r²SCAN": 2.44, "HISS": 1.89, "r²SCAN": 0.72}, "distance_between_the_minima_u½Å": {"HSE06": 1.48, "DD-r²SCAN": 1.6, "HISS": 1.6, "r²SCAN": 1.15}, "longest_move_of_an_atom_Å": {"HSE06": 0.16, "DD-r²SCAN": 0.19, "HISS": 0.19, "r²SCAN": 0.11}, "part_of_each_relaxation_energy_from_ions_beyond_the_cell_eV": 0.39, "states": [{"charge": 0, "net_spin_μB": 1, "structure_in_HSE06": "One Al lies between the sites, with 6 O at 1.86 to 1.97 Å. One Y lies 0.44 Å from a 6-fold site of Al, with 7 O at 2.09 to 2.83 Å. A 6-fold site of Al is empty, 1.81 Å from the Al and 5.10 Å from the Y. A 6-fold site of Al is empty, 2.04 Å from the Al and 2.45 Å from the Y. The two empty sites are 3.85 Å apart. Those two atoms are 3.60 Å apart. Of the host's other atoms, these have drawn together: O–O from 2.53 to 1.44 Å. Of the host's other atoms, these have drawn apart: Al–O from 1.86 to 2.45 Å.", "relaxation_is_a_rough_one_from_an_extended_curve_in": "r²SCAN", "relaxation_energy_eV": {"HSE06": 1.12, "DD-r²SCAN": 1.59, "HISS": 1.58, "r²SCAN": 0.69}, "phonon_energy_meV": {"HSE06": 60, "DD-r²SCAN": 63, "HISS": 63, "r²SCAN": 50}, "Huang_Rhys_factor": {"HSE06": 16.0, "DD-r²SCAN": 23.0, "HISS": 22.0, "r²SCAN": 9.5}}, {"charge": -1, "net_spin_μB": 0, "structure_in_HSE06": "One Al lies between the sites, with 6 O at 1.86 to 1.98 Å. One Y lies 0.44 Å from a 6-fold site of Al, with 7 O at 2.09 to 2.83 Å. A 6-fold site of Al is empty, 1.81 Å from the Al and 5.11 Å from the Y. A 6-fold site of Al is empty, 2.03 Å from the Al and 2.46 Å from the Y. The two empty sites are 3.85 Å apart. Those two atoms are 3.61 Å apart. Of the host's other atoms, these have drawn together: O–O from 2.53 to 1.44 Å. Of the host's other atoms, these have drawn apart: Al–O from 1.86 to 2.45 Å.", "relaxation_energy_eV": {"HSE06": 1.52, "DD-r²SCAN": 1.71, "HISS": 1.72, "r²SCAN": 1.1}, "phonon_energy_meV": {"HSE06": 68, "DD-r²SCAN": 69, "HISS": 69, "r²SCAN": 68}, "Huang_Rhys_factor": {"HSE06": 20.0, "DD-r²SCAN": 23.0, "HISS": 23.0, "r²SCAN": 14.0}}], "electron_capture": {"reaction": "Y_Al–v_Al(0) + e⁻ → Y_Al–v_Al(-1)", "centre": "neutral", "energy_released_eV": {"HSE06": 6.76, "DD-r²SCAN": 7.71, "HISS": 7.55, "r²SCAN": 6.43}, "barrier_rests_on_an_extended_curve_in": "r²SCAN", "barrier_on_the_curves_eV": {"HSE06": "over 2.5", "DD-r²SCAN": "over 2.5", "HISS": "over 2.5", "r²SCAN": "over 2.5"}, "Marcus's_barrier_eV": {"HSE06": "over 2.5", "DD-r²SCAN": "over 2.5", "HISS": "over 2.5", "r²SCAN": "over 2.5"}, "emitted_light_eV": {"HSE06": 5.23, "DD-r²SCAN": 5.99, "HISS": 5.84, "r²SCAN": 5.34}, "its_width_at_0_K_eV": {"HSE06": 0.81, "DD-r²SCAN": 0.84, "HISS": 0.84, "r²SCAN": 0.76}, "absorbed_light_that_frees_the_carrier_eV": {"HSE06": 7.88, "DD-r²SCAN": 9.3, "HISS": 9.13}, "doubts_on_the_cross_section": "In HSE06 the capture releases over three times its relaxation energy, where one vibration gives far too little, and other routes usually take over.", "direct_multiphonon_cross_section_at_300_K_cm²": {"HSE06": "under 1e-24", "DD-r²SCAN": "under 1e-24", "HISS": "under 1e-24", "r²SCAN": "under 1e-24"}, "in_HSE06": {"coupling_eV_per_u½Å": 0.0069, "coupling_taken_at": "Y_Al–v_Al(0)", "Sommerfeld_factor_at_300_K": 1.0}}, "hole_capture": {"reaction": "Y_Al–v_Al(-1) + h⁺ → Y_Al–v_Al(0)", "centre": "attractive", "energy_released_eV": {"HSE06": 1.36, "DD-r²SCAN": 2.44, "HISS": 1.89, "r²SCAN": 0.72}, "barrier_rests_on_an_extended_curve_in": "HSE06, DD-r²SCAN, HISS and r²SCAN", "barrier_on_the_curves_eV": {"HSE06": 0.0, "HISS": 0.02, "r²SCAN": 0.0}, "Marcus's_barrier_eV": {"HSE06": 0.0, "DD-r²SCAN": 0.09, "HISS": 0.01, "r²SCAN": 0.01}, "emitted_light_eV": {"HSE06": 0.23, "DD-r²SCAN": 0.85, "HISS": 0.31}, "absorbed_light_that_frees_the_carrier_eV": {"HSE06": 2.88, "DD-r²SCAN": 4.16, "HISS": 3.61, "r²SCAN": 1.81}, "doubts_on_the_cross_section": "A value over 2.0e-14 cm² passes what s-wave scattering allows at 300 K, so it only shows that the capture is very fast.", "direct_multiphonon_cross_section_at_300_K_cm²": {"HSE06": 4.6e-14, "DD-r²SCAN": 4.1e-15, "HISS": 3.5e-14, "r²SCAN": 3.7e-14}, "its_range_among_the_hybrids_in_decades": 1.0, "in_HSE06": {"coupling_eV_per_u½Å": 0.024, "coupling_taken_at": "Y_Al–v_Al(0)", "Sommerfeld_factor_at_300_K": 15.0, "coefficient_at_300_K_cm³_per_s": 3.6e-07, "cross_section_cm²": {"150 K": 9.3e-14, "450 K": 2.9e-14}, "its_activation_energy_near_300_K_eV": -0.03}}, "agreement_between_methods": {"the_level_lies": {"in the gap's lower half": "HSE06, DD-r²SCAN, HISS and r²SCAN"}, "the_lower_barrier_on_the_curves_is": {"the hole's": "HSE06, DD-r²SCAN, HISS and r²SCAN"}, "the_electron's_capture_is": {"inverted": "HSE06, DD-r²SCAN, HISS and r²SCAN"}, "the_hole's_capture_is": {"inverted": "HSE06, DD-r²SCAN, HISS and r²SCAN"}, "range_of_λ_among_the_hybrids_as_percent_of_its_mean": 21}, "atoms_in_HSE06": {"orbital_that_takes_the_carrier": "By Löwdin's projections at x = 0.5 and one k-point, which can make like atoms differ, it has 67% on O13 (mostly p) and 9% on O16 (mostly p), and 3% on the half of the atoms that is furthest from the defect.", "bonds_and_near_distances_that_change_most_Å_from_0_to_-1": ["Al3–O15 1.941 → 2.095", "O13–Al2 1.983 → 1.834", "Al3–O13 1.895 → 1.761", "Al2–O14 1.883 → 1.991", "Al4–O13 1.868 → 1.762", "Al4–O17 1.882 → 1.970", "O3–O11 3.937 → 3.989", "O13–O6 4.020 → 3.981", "O11–O12 2.642 → 2.679"], "shortest_distances_between_a_vacancy's_neighbours_Å": ["O–O 1.44 → 1.44 (2.53 in the perfect crystal)", "O–O 2.51 → 2.51 (2.53 in the perfect crystal)", "O–O 2.59 → 2.59 (2.73 in the perfect crystal)", "O–O 2.61 → 2.61 (2.62 in the perfect crystal)", "O–O 2.62 → 2.62 (2.53 in the perfect crystal)", "O–O 2.64 → 2.68 (2.53 in the perfect crystal)"], "columns": "atom | place at x = 0, in Å from the defect's middle | move to x = 1, in Å | moments at x = 0 and 1, in μB | Bader charges likewise", "nearest_atoms": ["Al1 | 0.00 -0.60 0.73 | 0.00 0.00 0.00 | 0.00 0.00 | 2.59 2.58", "Y1 | 0.01 1.77 -1.98 | 0.00 0.00 -0.01 | 0.00 0.00 | 2.25 2.25", "O1 | 0.99 -0.02 -2.68 | 0.00 0.00 0.00 | 0.00 0.00 | -0.92 -0.92", "O2 | -0.75 0.81 -0.21 | 0.00 0.01 -0.01 | 0.00 0.00 | -1.66 -1.66", "O3 | -1.67 -0.53 1.68 | -0.02 0.03 -0.03 | 0.02 0.00 | -1.71 -1.72", "O4 | 0.95 -1.47 -2.66 | 0.00 0.00 0.00 | 0.00 0.00 | -0.84 -0.84", "O5 | 0.72 -2.10 1.63 | 0.01 0.01 -0.01 | 0.01 0.00 | -1.72 -1.73", "O6 | 0.93 0.78 1.64 | 0.00 0.00 -0.01 | 0.00 0.00 | -1.72 -1.72", "O7 | -0.91 -1.94 -0.34 | 0.00 0.00 0.00 | 0.00 0.00 | -1.72 -1.72", "O8 | 1.69 -0.70 -0.28 | 0.00 0.01 -0.01 | 0.00 0.00 | -1.72 -1.72", "O9 | -1.48 -0.49 -2.78 | 0.00 0.00 0.00 | 0.00 0.00 | -1.69 -1.69", "O10 | -1.89 2.30 -2.68 | 0.00 0.00 0.00 | 0.00 0.00 | -1.65 -1.65", "O11 | 1.51 -0.60 4.00 | 0.03 0.01 -0.01 | 0.01 0.00 | -1.70 -1.71", "O12 | -0.78 0.71 4.01 | 0.00 0.04 -0.02 | 0.02 0.00 | -1.69 -1.71", "O13 | -0.78 -1.98 4.01 | -0.01 0.05 -0.02 | 0.75 0.00 | -1.04 -1.71", "Al2 | 0.04 -0.52 5.08 | -0.04 -0.07 -0.11 | 0.01 0.00 | 2.59 2.59", "Al3 | 0.02 -3.33 2.94 | -0.05 0.13 0.08 | 0.01 0.00 | 2.59 2.59", "Al4 | -2.49 -1.97 4.75 | 0.10 -0.01 -0.04 | 0.01 0.00 | 2.59 2.58", "O14 | 0.72 0.93 6.05 | -0.01 -0.01 -0.01 | 0.00 0.00 | -1.73 -1.72", "O15 | 0.74 -4.61 1.67 | -0.01 0.01 0.00 | 0.00 0.00 | -1.73 -1.72", "O16 | -1.67 -3.22 6.00 | -0.04 -0.04 0.07 | 0.08 0.00 | -1.66 -1.73", "O17 | -3.86 -1.96 6.04 | 0.01 -0.01 -0.01 | 0.00 0.00 | -1.73 -1.73"]}, "curves_in_HSE06": {"columns": "x | Q in u½Å | the cell's energy in eV above its own minimum, of Y_Al–v_Al(0) | of Y_Al–v_Al(-1). Brackets mark a point that the curve leaves out, as one charge's electrons are changing their state there or before it, and a dash one that wasn't obtained.", "points": ["-1.61 | -2.38 | 2.609 | 7.160", "-1.19 | -1.76 | 1.405 | 5.123", "-0.78 | -1.16 | 0.605 | 3.457", "-0.39 | -0.58 | 0.146 | 2.131", "0.00 | 0.00 | 0.000 | 1.130", "0.25 | 0.37 | 0.059 | 0.646", "0.50 | 0.74 | 0.229 | 0.292", "0.75 | 1.11 | 0.488 | 0.074", "1.00 | 1.48 | (0.728) | 0.000", "1.35 | 1.99 | (1.009) | 0.149", "1.69 | 2.50 | – | 0.612", "2.03 | 3.01 | – | 1.415", "2.38 | 3.52 | – | 2.619"]}, "host_crystal": {"primitive_cell_Å": ["-4.7596 0.0000 0.0000", "2.3798 -4.1219 0.0000", "-2.3798 1.3740 4.3321"], "supercell_matrix": [[-2, -3, -1], [0, 2, -1], [3, 0, -1]], "nearest_image_Å": 12.7, "means_over_directions_in_r²SCAN": {"optical_permittivity": 3.1, "static_permittivity": 10.1, "mean_longitudinal_optical_phonon_meV": 108}, "masses_of_one_band_and_valley_in_HSE06": {"electron": {"density_of_states": 0.38, "harmonic_mean": 0.38}, "hole": {"density_of_states": 2.1, "harmonic_mean": 0.9}}}, "notes_on_the_results": {"notes_with_values_in_HSE06_unless_they_name_another_method": ["The search for starts, in HSE06 or r²SCAN, met a state well under its own lowest Y_Al–v_Al(0), at this charge or another, in which the host had rearranged further or another defect had formed. That state wasn't taken as a start.", "In r²SCAN the search's lowest Y_Al–v_Al(0) had a net spin of 3 μB, but that method's values here are at HSE06's spin.", "In r²SCAN the search's lowest Y_Al–v_Al(-1) had a net spin of 2 μB, but that method's values here are at HSE06's spin.", "In HSE06 the carrier changes its orbital on the defect between the minima. The curves keep to one orbital, so barriers beyond that change are less sure."]}, "run_times": ["HSE06 relaxation and search for lower electronic states in our DFT code, 3 runs (189 atoms): 19 to 21 s each on one H100.", "HSE06 in our DFT code: both charges' relaxations, the points of both curves, and the searches for lower electronic states (189 atoms): 181 s on one H100.", "HSE06 relaxation of the perfect supercell, and band edges in the primitive cell, in our DFT code (190 atoms): 22 s on one H200.", "HSE06 electron–phonon couplings with the band edges in our DFT code (189 atoms): 115 s on one H100.", "DD-r²SCAN in our DFT code: both charges' relaxations, the points of both curves, and the searches for lower electronic states (189 atoms): 202 s on one H100.", "DD-r²SCAN relaxation of the perfect supercell, and band edges in the primitive cell, in our DFT code (190 atoms): 14 s on one H200.", "HISS in our DFT code: both charges' relaxations, the points of both curves, and the searches for lower electronic states (189 atoms): 204 s on one H100.", "HISS relaxation of the perfect supercell, and band edges in the primitive cell, in our DFT code (190 atoms): 28 s on one H200.", "r²SCAN in our DFT code: both charges' relaxations, the points of both curves, and the searches for lower electronic states (189 atoms): 817 s on 32 vCPUs (AMD EPYC 9755).", "r²SCAN relaxation of the perfect supercell, and band edges in the primitive cell, in our DFT code (190 atoms): 12 s on 32 vCPUs (AMD EPYC)."]}